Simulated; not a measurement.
{"formula": "Hf2RhIrAs2", "space_group": "Pm", "property": "doping limits", "method": {"name": "r²SCAN supercells of the charged native defects, at one k-point, corrected for their size, and set against HSE06's band edges", "program": "VASP 6.6.1, with our DFT code for the band edges and the permittivity, and pydefect 0.10.1 for the correction", "known_error": "Where two crystals' limits differed by 0.75 eV or more, the one with the lower value had reached the higher measured carrier density in 26 of 26 p-type pairs, mostly against three oxides, and 36 of 47 n-type ones, and in wide gaps the limits can be too hopeful by 0.7 eV or more."}, "notes": ["A limit is the Fermi level at which the first of these native defects costs nothing, and says nothing of whether a dopant dissolves or is shallow.", "The remaining notes are on the crystal's structure and ground state.", "The ground state's band edges weren't searched for again with spin–orbit coupling, so its gap with that may be too wide. The ground state's two gaps alone don't show whether spin–orbit coupling has inverted the bands."], "caution": "The crystal's structure or ground state is in some doubt; see the notes after the results.", "values": {"host_band_gap_eV": 0.56, "p_type_limit_above_valence_band_eV": -0.53, "n_type_limit_below_conduction_band_eV": -0.87, "growth_for_these_limits": "the best for each doping"}, "structure": {"cell": {"a": 7.436, "b": 4.293, "c": 14.236, "beta": 100.03}, "sites": [["Hf", "1a", 0, 0, 0], ["Hf", "1a", 0.2478, 0, 0.7499], ["Hf", "1a", 0.4981, 0, 0.5008], ["Hf", "1a", 0.7495, 0, 0.2484], ["Hf", "1b", 0.0023, 0.5, 0.5011], ["Hf", "1b", 0.2491, 0.5, 0.2484], ["Hf", "1b", 0.5, 0.5, 0.0011], ["Hf", "1b", 0.7522, 0.5, 0.7512], ["Rh", "1a", 0.1869, 0, 0.5631], ["Rh", "1a", 0.6876, 0, 0.0611], ["Rh", "1a", 0.9374, 0, 0.8135], ["Rh", "1b", 0.1862, 0.5, 0.0614], ["Ir", "1a", 0.4377, 0, 0.3128], ["Ir", "1b", 0.438, 0.5, 0.8132], ["Ir", "1b", 0.6882, 0.5, 0.5628], ["Ir", "1b", 0.9372, 0.5, 0.3131], ["As", "1a", 0.125, 0, 0.3754], ["As", "1a", 0.3744, 0, 0.124], ["As", "1a", 0.6254, 0, 0.8753], ["As", "1a", 0.8756, 0, 0.6258], ["As", "1b", 0.1244, 0.5, 0.8752], ["As", "1b", 0.3746, 0.5, 0.6255], ["As", "1b", 0.6249, 0.5, 0.3752], ["As", "1b", 0.8745, 0.5, 0.1241]], "relaxed_in": "r²SCAN", "starting_structure": "a calculated one from the Open Quantum Materials Database"}, "ground_state": {"method": "r²SCAN", "program": "our DFT code", "energy_above_hull_meV_per_atom": 0, "magnetic_order": "none"}, "notes_on_the_results": {"notes": ["The limits are from vacancies of Hf, Rh, Ir and As; interstitial Hf, Rh, Ir and As; the antisites Hf on Rh, Hf on Ir, Hf on As, Rh on Hf, Rh on Ir, Rh on As, Ir on Hf, Ir on Rh, Ir on As, As on Hf, As on Rh and As on Ir. Of the sites of Hf, Rh, Ir and As, only three each were calculated. Net charges are in brackets, with any spin. The elements' usual charges are no guide here, so each is taken with its electrons paired at growing charges of both signs, up to one that is too great for it, and beyond 4 only as far as its ions' full charges lead. Unpaired electrons are tried where one of those states has a level for them. A listed state needn't be the defect's stable one anywhere in the gap, and at a high charge may include carriers that the host traps beside it. A defect that rebuilds its bonds in a way that wasn't calculated may cost less, which would make a limit too hopeful. The supercell has 96 atoms, and its images lie 11.4 Å apart. There, at one mean-value k-point, away from Γ, VASP relaxed 436 defect structures with PBEsol, and then, with r²SCAN, each defect's best at each charge that it held. A relaxation stops, often at its first step in the second functional, once it is predicted to gain under 4 meV more in the first or 8 meV in the second, and that gain is counted. One that runs out of steps may have up to 50 meV left. The size correction (after Kumagai and Oba) uses a static permittivity of 20, from our DFT code's perturbation theory with r²SCAN. That functional gives this crystal a direct gap of only 0.24 eV, so the permittivity is a rough one, from a coarse k-mesh that avoids the points of high symmetry.", "Aligned by the mean electrostatic potential, HSE06's valence-band top lies 0.16 eV below r²SCAN's, and its conduction-band bottom 0.18 eV above r²SCAN's, whose gap is 0.22 eV with the supercell's settings. These values leave out spin–orbit coupling, which narrows the ground state's gap by 0.08 eV. The chemical potentials are bounded by the crystal's competing phases, calculated in our DFT code with r²SCAN at 0 K. Any lower form of its own formula is ignored.", "p-type limit: −0.53 eV, counted from the valence-band top into the gap, and so inside the band. Only with the Fermi level there would interstitial Rh (3+) cost nothing. This is in the growth that favours p-type doping most, with chemical potentials, counted from the elements at 0 K, of −1.41 eV for Hf, −0.92 eV for Rh, −0.70 eV for Ir and −0.89 eV for As, in equilibrium with solid HfIrAs (structure by analogy), solid HfRhAs from Alexandria, solid HfAs from the Materials Project and solid HfIr (structure by analogy). The limit depends on how stable solid HfRhAs really is, for which only a predicted structure was used.", "In that growth, with the Fermi level at the valence-band top, the formation energies, in the order in which the donors would pin it, are 1.60 eV for interstitial Rh (3+), 2.25 eV for interstitial Hf (4+), 0.62 eV for the Rh vacancy (+), 1.96 eV for interstitial Ir (3+), 2.63 eV for Hf on Rh (4+, spin 1/2), 0.68 eV for the Ir vacancy (+), 2.80 eV for Hf on Ir (4+, spin 1/2), 2.48 eV for interstitial Hf (3+, spin 1/2), 3.49 eV for Ir on As (4+), 1.77 eV for interstitial Rh (2+, spin 1/2), 4.46 eV for As on Rh (5+, spin 1/2), 2.88 eV for Hf on Rh (3+), 2.89 eV for Hf on As (3+, spin 1), 2.99 eV for interstitial As (3+), 4.07 eV for As on Rh (4+), 3.07 eV for Hf on Ir (3+), 4.17 eV for Rh on Hf (4+, spin 1/2), 3.15 eV for Ir on As (3+, spin 1/2), 3.17 eV for Ir on Hf (3+, spin 1), 4.24 eV for As on Ir (4+), 2.32 eV for interstitial Ir (2+, spin 1/2), 3.73 eV for As on Ir (3+, spin 1/2), 2.51 eV for Hf on As (2+, spin 3/2), 2.54 eV for Rh on Hf (2+, spin 1/2), 3.89 eV for As on Rh (3+, spin 1/2), 4.04 eV for Rh on Hf (3+, spin 1), 2.74 eV for Ir on Hf (2+, spin 1/2), 2.88 eV for Ir on As (2+, spin 1), 2.90 eV for the Hf vacancy (2+), 4.81 eV for As on Hf (3+), 3.39 eV for interstitial Hf (2+), 3.54 eV for interstitial As (2+, spin 1/2), 3.77 eV for As on Ir (2+), 3.80 eV for As on Rh (2+), 1.99 eV for As on Hf (+), 2.13 eV for interstitial Rh (+, spin 1), 4.43 eV for As on Hf (2+, spin 1/2), 2.32 eV for Rh on Hf (+), 2.33 eV for Hf on As (+, spin 1), 2.66 eV for the Hf vacancy (+, spin 1/2), 2.82 eV for Ir on Hf (+), 2.90 eV for interstitial Ir (+), 2.93 eV for Ir on As (+, spin 1/2), 3.25 eV for the As vacancy (+) and 3.66 eV for interstitial As (+). Where a defect costs more at a greater charge, by these energies it never takes that charge with the Fermi level in the gap. Interstitial Rh (3+) has 4 Hf at 2.75 Å, 4 As at 2.76 Å, 5 Ir at 2.94 Å and 1 Rh at 2.95 Å.", "n-type limit: −0.87 eV, counted from the conduction-band bottom into the gap, and so inside the band. Only with the Fermi level there would the Hf vacancy (4−) cost nothing. This is in the same growth. The limit depends on how stable solid HfIrAs and solid HfIr really are, for which only a predicted structure was used.", "In that growth, with the Fermi level at the conduction-band bottom, the formation energies, in the order in which the acceptors would pin it, are 3.48 eV for the Hf vacancy (4−), 3.19 eV for the Hf vacancy (3−, spin 1/2), 4.42 eV for Ir on As (4−, spin 1), 4.80 eV for Rh on As (4−), 3.72 eV for Ir on As (3−, spin 3/2), 3.89 eV for Rh on As (3−, spin 3/2), 2.97 eV for the Hf vacancy (2−, spin 1), 4.47 eV for As on Hf (3−), 4.67 eV for Rh on Hf (3−), 3.22 eV for Ir on As (2−), 3.40 eV for Rh on As (2−, spin 1), 5.11 eV for Ir on Hf (3−), 2.04 eV for Hf on As (−), 2.07 eV for As on Hf (−), 4.37 eV for Rh on Hf (2−, spin 1/2), 4.81 eV for Ir on Hf (2−, spin 1/2), 2.90 eV for the Hf vacancy (−, spin 3/2), 2.99 eV for Ir on As (−, spin 1/2), 3.08 eV for Rh on As (−, spin 1/2), 3.47 eV for interstitial Rh (−), 3.84 eV for the As vacancy (−, spin 1), 4.25 eV for Rh on Hf (−), 4.60 eV for interstitial Ir (−), 4.66 eV for Ir on Hf (−), 5.30 eV for interstitial As (−), 6.84 eV for Hf on Rh (−) and 6.92 eV for Hf on Ir (−). Where a defect costs more at a greater charge, by these energies it never takes that charge with the Fermi level in the gap. Around the Hf vacancy (4−), its 4 nearest Rh (at first 2.62 Å away) move about 0.15 Å outwards, and its 6 nearest As (at first 3.03 Å away) move about 0.05 Å inwards.", "The Hf vacancy (4+), the Hf vacancy (3+), the Rh vacancy (3+), the Rh vacancy (2+), the Ir vacancy (3+), the Ir vacancy (2+), the As vacancy (3+), the As vacancy (2+), Hf on As (5+), Hf on As (4+), Rh on Ir (2+), Rh on Ir (+), Rh on As (2+), Rh on As (+), Ir on Hf (4+), Ir on Rh (2+), Ir on Rh (+), Ir on As (6+) and Ir on As (5+) are left out, since each doesn't hold that charge here, and takes electrons from the valence band or from distant atoms. Hf on Rh (+), Hf on Ir (+), the Rh vacancy (−), the Ir vacancy (−), the As vacancy (3−), the As vacancy (2−), interstitial Hf (2−), interstitial Hf (−), interstitial Rh (3−), interstitial Rh (2−), interstitial Ir (3−), interstitial Ir (2−), interstitial As (3−), interstitial As (2−), Hf on Rh (3−), Hf on Rh (2−), Hf on Ir (3−), Hf on Ir (2−), Hf on As (3−), Hf on As (2−), Rh on Ir (2−), Rh on Ir (−), Ir on Rh (2−), Ir on Rh (−), As on Hf (5−), As on Hf (2−), As on Hf (4−), As on Rh (2−), As on Rh (−), As on Ir (2−) and As on Ir (−) are left out, since each doesn't hold that charge here, and gives electrons to the conduction band or to distant atoms. Whether a defect holds a charge was tested only in PBEsol or r²SCAN, so a state that is left out might be held with the Fermi level between r²SCAN's band edge and HSE06's. Both limits lie beyond r²SCAN's own band edges, so such a state could pin the Fermi level sooner. A hole or an electron in a wide orbital that is made of a band's own states is taken to move with that band's edge from r²SCAN to HSE06. The formation energies above include that change, which is 0.31 eV for the Hf vacancy (2+), 0.37 eV for interstitial Hf (2+), 0.18 eV for interstitial As (2+, spin 1/2), 0.31 eV for Hf on As (+, spin 1), 0.63 eV for Hf on As (3+, spin 1), 0.47 eV for Hf on As (2+, spin 3/2), 0.16 eV for Rh on Hf (3+, spin 1), 0.16 eV for Rh on Hf (2+, spin 1/2), 0.16 eV for Rh on Hf (4+, spin 1/2), 0.31 eV for Ir on Hf (3+, spin 1), 0.63 eV for As on Hf (3+), 0.47 eV for As on Hf (2+, spin 1/2), 0.16 eV for As on Rh (3+, spin 1/2), 0.16 eV for As on Rh (5+, spin 1/2), 0.31 eV for As on Ir (4+) and 0.37 eV for interstitial Ir (−). Far inside a band, a charge state that wasn't calculated can form first. So may one that the defect doesn't hold at the band's edge. Such a limit can therefore be too hopeful, by up to about 1 eV.", "The remaining notes are on the crystal's structure and ground state.", "In r²SCAN, a gap as narrow as this crystal's is often half the real one, or less."]}, "run_times": {"this_property": ["Our DFT code, r²SCAN single point (24 atoms, 24 k-points): 35 s on 4 vCPUs (AMD EPYC).", "Our DFT code, HSE06 single point with band energies, 2 runs (24 atoms, 40 k-points): 13 min (bands at 5 k-points) and 13 min (bands at 2 k-points) on 32 vCPUs (AMD EPYC).", "Our DFT code, r²SCAN single point with band energies (24 atoms, 40 k-points, bands at 4 k-points): 55 s on 4 vCPUs (AMD EPYC).", "Our DFT code, r²SCAN DFPT permittivity and Born charges with their ground state (24 atoms, 18 k-points): 15 min on 16 vCPUs (AMD EPYC).", "Our DFT code, r²SCAN DFPT Γ-point phonons with their ground state (24 atoms, 18 k-points): 3.0 h on 16 vCPUs (AMD EPYC).", "pydefect, finite-size charge corrections, 532 runs: 2 to 4 s each on 4 vCPUs, summing to 25 min.", "Its runs, timed or not, include those on the perfect crystal, and any on an element, but not those behind its hull of competing phases."]}}